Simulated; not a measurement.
{"material": "amorphous Si₂₇Ge₁₃Te₆₀", "family": "selector and phase-change alloys", "design": {"base": "Te", "second": "Si", "second_percent": 27, "third": "Ge", "third_percent": 13, "fourth": null, "fourth_percent": 0}, "nominal_atomic_percent": {"Ge": 13.0, "Si": 27.0, "Te": 60.0}, "method": "One cell of this glass, which learned potentials quenched from the melt and DFT then relaxed. One cell's values scatter about the glass's. The melts were cooled under a load, which was chosen to bring six trial glasses near their measured densities. So fast a quench leaves more disorder than a real glass has, and the composition may really crystallise or unmix. VASP then calculated the cells in r²SCAN+rVV10 at one k-point, without spin. A cell counts as relaxed if no force is over 0.15 eV/Å. A learned potential proposes how the ions follow a strain or a field, and directions in which it slides are pinned. That can leave one cell's modulus a fifth too high. The moduli are Voigt's averages, an upper bound. Neighbours are counted within 0.4 Å of the sum of their covalent radii but not across four-membered rings, and their means are over the atoms. The mean bond length averages each kind of bond's median. The formation energy is from the elements' crystals and molecules, whose runs had their own cutoff and k-meshes, with no correction. The electrons' responses are plain r²SCAN's. The spectrum is of independent electrons on a finer mesh, with the empty bands raised by HSE06's shift. Tauc's line is fitted where α is 100,000 to 400,000 per cm. The index is at 1550 nm, from that spectrum alone. The index leaves out the defects' absorption, below the Tauc gap or under 0.25 eV in r²SCAN. A nearly gapless cell's index can be a fifth from the others'.", "check_against_measurements": {"summary": "Against measurements on chalcogenide films and glasses, this method's mean error, and its root-mean-square error in a change, were: density 3% low and 4% (32 cases, and 1 with no value); Young's modulus 14% low and 20% (32 cases); index 7% high and 11% (18 cases); dielectric constant κ 4% high and 24% (8 cases, and 2 with no value); Tauc gap 22% low and 29% (27 cases). Over amorphous materials of all sorts, they were 1% high and 2% for 50 bond lengths, and 1% high and 13% for 53 coordination numbers. Between like materials the Tauc gap did no better than predicting no change. There were too few cases to judge dielectric constant κ. No formation energy or thermal conductivity was compared.", "properties": {"density": {"bar": "met", "least_change_taken_as_resolved": "10%"}, "Young's modulus": {"bar": "missed, with an error in a change of 20%, against a bar of 13% and 44% for predicting no change", "least_change_taken_as_resolved": "22%"}, "refractive index": {"bar": "missed, with an error in a change of 11%, against a bar of 3.5% and 22% for predicting no change", "least_change_taken_as_resolved": "13%"}, "mean bond length": {"bar": "missed, with an error in a change of 2.7% among films, against a bar of 2% and 22% for predicting no change", "least_change_taken_as_resolved": "4%"}, "mean coordination number": {"bar": "missed, with an error in a change of 13% (15% among films), against a bar of 10% and 69% for predicting no change", "least_change_taken_as_resolved": "17%"}}, "failed": {"Tauc gap, between like materials": "an error in a change of 29%, against a bar of 9% and 24% for predicting no change"}}, "atoms_in_the_cell": {"Ge": 13, "Si": 27, "Te": 60}, "density_g_per_cm3": 4.525, "youngs_modulus_gpa": 19.572, "mean_coordination": 2.8, "mean_bond_length_angstrom": 2.563, "formation_energy_ev_per_atom": 0.041, "static_dielectric_constant": 12.117, "refractive_index": 3.232, "tauc_gap_ev": 0.963, "bulk_modulus_gpa": 15.03, "shear_modulus_gpa": 7.628, "electronic_dielectric_constant": 9.233, "hse06_gap_between_levels_at_gamma_ev": 0.987, "failures": [], "structure_from_the_learned_potential": {"cubic_cell_side_angstrom": 14.996, "positions_angstrom": {"Ge": [[4.387, 0.314, 10.594], [2.981, 13.064, 6.308], [14.185, 13.305, 9.056], [1.872, 6.853, 11.736], [7.995, 6.727, 6.612], [7.331, 2.908, 12.239], [10.052, 7.515, 9.655], [9.03, 14.163, 3.114], [1.322, 7.859, 0.033], [13.937, 0.674, 2.391], [10.345, 10.615, 4.618], [10.873, 2.029, 10.05], [3.098, 12.483, 8.699]], "Si": [[9.584, 13.464, 8.173], [9.709, 8.385, 1.547], [2.057, 4.574, 3.585], [8.562, 1.448, 3.658], [3.27, 9.733, 4.847], [14.758, 2.582, 10.371], [3.626, 1.122, 3.796], [12.403, 2.663, 13.149], [10.884, 5.897, 7.977], [5.223, 2.775, 3.117], [9.304, 9.716, 12.79], [9.741, 12.887, 5.027], [4.359, 9.75, 13.484], [1.683, 14.374, 0.885], [11.751, 1.527, 1.88], [7.511, 8.176, 12.36], [6.767, 6.922, 14.175], [9.881, 11.617, 9.637], [11.978, 10.81, 10.206], [13.353, 9.029, 2.178], [13.81, 4.74, 10.254], [1.519, 10.048, 6.354], [6.226, 3.694, 4.975], [1.605, 2.264, 3.522], [10.911, 9.46, 6.688], [3.641, 3.631, 10.818], [0.265, 8.301, 3.325]], "Te": [[0.92, 1.947, 1.044], [5.842, 2.809, 9.874], [5.848, 4.616, 13.797], [5.086, 8.314, 0.447], [1.565, 14.003, 10.083], [14.768, 1.735, 12.725], [11.089, 7.127, 5.783], [8.413, 9.217, 3.566], [11.974, 4.885, 11.957], [4.39, 3.905, 6.724], [11.536, 13.792, 6.595], [13.042, 4.657, 7.847], [3.197, 2.366, 13.01], [0.583, 12.292, 5.683], [10.768, 0.939, 12.499], [5.638, 9.48, 11.33], [11.768, 7.107, 2.26], [8.917, 4.414, 7.864], [4.801, 11.644, 5.118], [3.729, 14.068, 2.325], [5.437, 7.499, 7.272], [14.932, 8.131, 5.821], [8.783, 12.023, 11.852], [1.937, 2.807, 9.131], [8.082, 6.288, 10.792], [3.957, 4.631, 1.93], [10.825, 2.532, 3.994], [8.865, 9.589, 8.315], [14.456, 13.337, 1.397], [2.09, 9.887, 2.605], [2.131, 5.359, 5.956], [1.973, 9.389, 12.632], [4.113, 6.101, 10.677], [8.83, 6.318, 0.447], [12.522, 11.119, 3.322], [4.76, 7.723, 4.624], [5.456, 12.99, 9.656], [8.762, 0.356, 9.527], [3.544, 0.599, 6.297], [5.584, 0.911, 13.113], [2.309, 13.368, 13.612], [0.201, 5.892, 2.437], [0.046, 6.936, 9.885], [7.643, 5.588, 4.229], [7.385, 1.618, 5.861], [11.456, 8.715, 11.657], [0.986, 5.488, 13.684], [2.253, 9.952, 8.761], [14.699, 1.247, 4.824], [13.392, 12.317, 11.504], [7.216, 2.256, 1.663], [13.0, 9.916, 8.078], [7.756, 12.751, 6.579], [12.117, 3.577, 0.471], [13.327, 1.009, 8.932], [14.07, 9.497, 14.85], [10.539, 14.53, 0.986], [7.076, 12.833, 2.384], [9.965, 10.456, 0.098], [4.61, 12.056, 14.529]]}}, "structure_relaxed_by_dft": {"cubic_cell_side_angstrom": 15.087, "positions_angstrom": {"Ge": [[4.377, 0.241, 10.855], [2.926, 13.212, 6.336], [14.248, 13.405, 9.113], [1.858, 6.819, 11.815], [8.026, 6.866, 6.672], [7.289, 2.948, 12.347], [10.144, 7.529, 9.689], [9.056, 14.24, 3.166], [1.37, 7.848, 0.025], [14.038, 0.768, 2.437], [10.473, 10.692, 4.619], [10.839, 2.02, 10.149], [3.076, 12.588, 8.724]], "Si": [[9.621, 13.49, 8.263], [9.772, 8.397, 1.539], [2.088, 4.646, 3.66], [8.607, 1.439, 3.742], [3.345, 9.855, 4.81], [14.772, 2.574, 10.463], [3.701, 1.222, 3.876], [12.434, 2.619, 13.253], [10.952, 5.924, 7.978], [5.298, 2.87, 3.261], [9.373, 9.702, 12.814], [9.801, 12.954, 5.05], [4.419, 9.804, 13.529], [1.792, 14.586, 0.934], [11.804, 1.566, 1.942], [7.616, 8.152, 12.395], [6.852, 6.957, 14.24], [9.942, 11.614, 9.671], [12.054, 10.82, 10.223], [13.489, 9.078, 2.169], [13.859, 4.754, 10.357], [1.579, 10.104, 6.323], [6.288, 3.792, 5.112], [1.659, 2.329, 3.572], [11.044, 9.509, 6.687], [3.577, 3.594, 10.847], [0.304, 8.334, 3.323]], "Te": [[0.944, 2.051, 1.118], [5.759, 2.665, 9.953], [5.799, 4.71, 13.831], [5.235, 8.444, 0.409], [1.533, 14.08, 10.168], [14.797, 1.709, 12.82], [11.164, 7.162, 5.784], [8.541, 9.241, 3.597], [11.939, 4.786, 11.967], [4.355, 3.896, 6.776], [11.554, 13.859, 6.678], [13.138, 4.724, 7.914], [3.203, 2.398, 13.119], [0.56, 12.341, 5.702], [10.77, 0.905, 12.594], [5.686, 9.412, 11.383], [11.887, 7.156, 2.164], [8.971, 4.453, 7.891], [4.744, 11.878, 5.044], [3.964, 14.426, 2.21], [5.451, 7.583, 7.284], [15.057, 8.202, 5.816], [8.773, 11.982, 11.846], [1.834, 2.79, 9.179], [8.157, 6.27, 10.799], [4.008, 4.676, 2.012], [10.882, 2.536, 4.071], [8.971, 9.582, 8.317], [14.642, 13.527, 1.411], [2.104, 9.943, 2.579], [2.223, 5.526, 5.996], [2.022, 9.369, 12.735], [4.047, 6.059, 10.639], [8.8, 6.295, 0.559], [12.587, 11.194, 3.202], [4.928, 7.924, 4.596], [5.447, 13.088, 9.694], [8.742, 0.247, 9.645], [3.489, 0.664, 6.36], [5.61, 0.96, 13.352], [2.423, 13.571, 13.729], [0.242, 5.92, 2.437], [15.077, 6.951, 9.997], [7.713, 5.655, 4.302], [7.412, 1.642, 5.946], [11.535, 8.717, 11.694], [0.988, 5.458, 13.769], [2.241, 10.038, 8.751], [14.858, 1.308, 4.879], [13.537, 12.27, 11.523], [7.244, 2.29, 1.771], [13.116, 9.994, 8.084], [7.818, 12.769, 6.613], [12.148, 3.586, 0.48], [13.32, 1.026, 9.027], [14.267, 9.575, 14.943], [10.613, 14.643, 1.077], [7.173, 12.847, 2.353], [9.86, 10.462, 0.062], [4.687, 12.127, 14.547]]}}, "run_times": ["melt and quench on a learned NEP in LAMMPS, and an anneal on PET-MAD-S 1.6, 6 runs (100 atoms): 652 to 1,176 s each on 4 vCPUs (AMD EPYC, Intel Xeon).", "r²SCAN+rVV10 relaxation in VASP, 6 runs (100 atoms): 443 to 1,436 s each on 16 vCPUs (AMD EPYC, Intel Xeon).", "r²SCAN response to a field in VASP, 4 runs (100 atoms): 1,591 to 2,478 s each on 16 vCPUs (AMD EPYC, Intel Xeon).", "r²SCAN+rVV10 force constants in VASP, 4 runs (100 atoms): 317 to 738 s each on 16 vCPUs (AMD EPYC, Intel Xeon).", "r²SCAN+rVV10 elastic constants in VASP, 6 runs (100 atoms): 763 to 1,508 s each on 16 vCPUs (AMD EPYC, Intel Xeon).", "HSE06 levels in VASP, 4 runs (100 atoms): 114 to 139 s each on 16 vCPUs (AMD EPYC).", "r²SCAN optical spectrum in VASP, 4 runs (100 atoms): 470 to 736 s each on 16 vCPUs (AMD EPYC, Intel Xeon)."]}